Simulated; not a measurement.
{"material": "amorphous SiO₂/largely crystalline HfO₂ with an oxide layer of 50% Sc and 50% Sr", "family": "dipole layers between amorphous silica and largely crystalline hafnia", "design": {"dopant": "Sr", "codopant": "Sc", "share": 50}, "added_cations_1e14_per_cm2": {"Sc": 3.63, "Sr": 3.63}, "method": "Learned potentials made this structure. NEP89 quenched the two films, and PET-MAD relaxed them, and then, with every mass set to 25 u, melted the middle of the stack at 5000 K, held it at 3200 K for 4.5 ps, cooled it to 1400 K in 9 ps and then to 100 K, and relaxed it. r²SCAN at 500 eV (PAW, Γ point, dipole correction) then relaxed it for up to 12 steps, towards 0.12 eV/Å. Atoms tagged 0 stayed where the potentials put them, and those tagged 2 moved as one body. The undoped stacks' and crystalline oxides' values were calculated beforehand in the DFT code, with the same PAW files. A threshold shift is the vacuum step of a blank, which is the same stack with a layer of HfO₂, less this stack's.", "check_against_measurements": "This method missed its check: for six elements, differences between mean shifts were 0.32 V off, where 0.25 was allowed and predicting no change gives 0.44. That supports a large change's direction, and not its size. The other quantities are unchecked. Measured with Sc alone, in other stacks: −0.05 V for a whole film of its oxide, with fixed charge taken out (Adachi et al., ECS Transactions 11(4), 157, 2007). Measured with Sr alone, in other stacks: the most negative of five caps of unknown dose (Kirsch et al., Applied Physics Letters, 2008), whose shifts were 0.25 to 0.6 V in size (Sivasubramani et al., VLSI Symposium 2007).", "limits": "There is no silicon channel, gate metal or fixed charge, and the layer was put at the interface by hand. The potentials have no explicit long-range electrostatics. PET-MAD's energies favour large dipoles more than r²SCAN's do, so it probably exaggerates differences between layers. The slab's free faces can set its gap. The melt's height is fixed by an assumed volume for each oxide, which the added thickness mostly repeats.", "note": "This is one small glass. Its step scatters from glass to glass by 0.6 to 1.2 V, depending on the layer, so only the mean of many is a prediction. A state's shares are as the DFT code divides it among the atoms, and another division would give other shares.", "zero_of_the_shifts": "The blank only adds HfO₂ to HfO₂, which should shift nothing, yet its vacuum step lies 0.26 ± 0.05 V from that of the stack with no layer, for an unknown cause. So the zero of these shifts is unsure by about that much, and those from the blank were mostly more negative than the measured ones.", "threshold_shift_of_all_cells_V": {"mean": -0.715, "standard_error": 0.079, "cells": 128, "mean_from_the_stack_with_no_layer": -0.45}, "r2SCAN": {"vacuum_step_hafnia_less_silica_eV": -1.271, "slab_gap_eV": 4.491, "highest_filled_state_shares": {"O": 0.94, "Si": 0.0, "Hf": 0.05, "Sr": 0.0, "Sc": 0.0}, "lowest_empty_state_shares": {"O": 0.41, "Si": 0.0, "Hf": 0.58, "Sr": 0.0, "Sc": 0.01}, "threshold_shift_V": -0.554, "largest_force_left_eV_per_angstrom": 0.104, "dopants": {"Sc": {"effective_coordination_number": 4.69, "oxygen_bond_angstrom": 2.066, "share_of_its_oxygens_on_Si": 0.39, "share_of_its_oxygens_on_Hf": 0.72}, "Sr": {"effective_coordination_number": 4.97, "oxygen_bond_angstrom": 2.597, "share_of_its_oxygens_on_Si": 0.29, "share_of_its_oxygens_on_Hf": 0.71}}, "Si_O_Si_bridges": 43, "oxygens_on_one_Si": 10, "O_O_bonds": 0}, "structure_from_the_learned_potentials": {"cell_angstrom": [10.5, 10.5, 29.0], "elements": "O Si O O O O O O Si Si O O O Si O O O Si O O Si O O O Si Si O Si Si Si Si O O O O O O Si Si O Si O Si O O O O O Si Si O O O Si O O O Si O O Si O Si O O Si Si O O O O O Hf O O O Hf O O O O O O O O O Hf O Hf O O O O O O O Hf O O O O O Hf O Hf O O O Hf O Hf Hf Hf O O O Hf O Hf Hf O O O Hf Hf O Hf O Hf O O Hf O O O Hf O Hf Hf Hf O Hf O O O O O Sr Sc Sc Sr Sc O Sr Sc Sr O O O O O O", "tags": "110000110001111101010001101100011000100010010101110001001001010101101000212111222211222212122122111221111212222212121111211221222122111112122111111111111111111111", "positions_angstrom": [[0.346, 4.27, 12.058], [0.781, 1.159, 9.335], [7.84, 9.416, 5.716], [8.157, 5.403, 7.505], [1.144, 0.239, 5.963], [3.814, 4.537, 5.703], [5.95, 8.762, 10.372], [6.48, 0.896, 9.855], [5.002, 1.686, 6.238], [2.759, 5.348, 6.666], [5.724, 2.92, 5.492], [3.932, 1.438, 11.533], [4.085, 10.26, 9.548], [3.232, 0.102, 10.894], [8.31, 4.333, 12.586], [5.163, 7.072, 12.268], [7.448, 3.324, 9.014], [9.421, 4.902, 11.586], [1.737, 1.59, 8.085], [6.48, 9.236, 13.508], [8.158, 5.497, 5.878], [0.932, 2.723, 5.765], [3.029, 6.828, 6.084], [9.23, 4.868, 9.967], [9.019, 7.721, 11.341], [9.995, 9.21, 8.768], [9.829, 8.424, 10.145], [1.251, 3.028, 11.558], [6.322, 9.556, 6.282], [4.019, 7.942, 6.7], [8.679, 4.283, 8.556], [5.452, 5.977, 9.986], [7.603, 7.02, 11.008], [1.177, 5.092, 6.565], [6.14, 9.698, 7.9], [0.122, 8.522, 5.72], [1.493, 2.118, 12.869], [4.744, 5.787, 8.562], [5.435, 4.437, 5.947], [9.903, 0.354, 8.818], [6.003, 7.227, 10.891], [5.652, 0.36, 5.622], [0.051, 3.935, 6.342], [4.853, 3.844, 12.488], [9.838, 3.474, 7.737], [5.066, 3.196, 9.963], [8.956, 8.503, 7.756], [1.681, 0.252, 10.37], [8.036, 8.959, 13.809], [6.163, 2.348, 9.144], [4.578, 7.365, 8.137], [5.369, 8.294, 5.868], [9.338, 4.465, 5.389], [7.713, 0.904, 15.222], [8.583, 6.984, 5.478], [2.973, 9.179, 6.609], [0.382, 2.385, 10.317], [1.333, 9.26, 6.566], [5.412, 1.902, 7.783], [2.658, 3.609, 10.987], [9.041, 8.372, 6.134], [3.204, 9.532, 12.091], [1.845, 1.586, 6.465], [8.964, 8.885, 12.434], [5.596, 4.886, 7.509], [4.158, 3.038, 11.291], [5.684, 10.03, 9.403], [3.397, 1.702, 6.055], [9.841, 6.469, 11.958], [3.217, 5.222, 8.249], [0.969, 8.95, 8.123], [6.674, 5.241, 5.248], [6.472, 7.813, 23.325], [7.299, 10.352, 16.36], [10.428, 6.075, 23.699], [1.534, 1.787, 18.36], [2.954, 8.237, 15.865], [9.48, 1.009, 17.883], [2.37, 9.571, 23.746], [5.175, 9.562, 23.695], [2.688, 4.316, 21.922], [10.469, 4.326, 21.736], [0.916, 9.562, 19.741], [9.025, 9.804, 20.06], [2.37, 6.065, 23.74], [7.944, 0.816, 21.935], [6.47, 0.814, 23.322], [7.616, 9.567, 23.752], [0.098, 0.917, 19.532], [10.475, 0.818, 21.739], [9.092, 6.198, 20.124], [10.42, 2.578, 23.69], [2.694, 0.816, 21.931], [1.107, 7.002, 18.831], [5.225, 7.808, 21.737], [7.947, 7.821, 21.941], [2.389, 8.502, 18.992], [6.301, 9.414, 19.289], [6.121, 4.959, 14.874], [5.218, 4.312, 21.729], [2.364, 2.57, 23.741], [8.42, 7.7, 14.704], [5.096, 0.744, 19.558], [6.607, 1.371, 18.495], [10.144, 2.949, 16.5], [10.477, 7.832, 21.746], [4.333, 2.596, 20.096], [7.941, 4.322, 21.929], [3.808, 6.065, 22.212], [7.611, 2.567, 23.741], [9.059, 6.071, 22.225], [1.22, 4.319, 23.319], [2.445, 0.872, 16.753], [5.224, 0.809, 21.734], [3.556, 2.286, 15.743], [5.173, 6.058, 23.691], [5.265, 7.696, 19.516], [6.429, 1.919, 15.006], [9.907, 7.945, 19.494], [8.962, 4.257, 19.608], [5.169, 2.566, 23.688], [1.971, 9.449, 17.299], [3.848, 9.476, 20.089], [1.226, 7.821, 23.329], [1.221, 0.82, 23.324], [1.118, 4.135, 15.907], [3.81, 9.566, 22.218], [7.616, 6.064, 23.75], [9.054, 2.571, 22.216], [4.366, 7.361, 14.725], [10.426, 9.579, 23.71], [3.805, 2.566, 22.211], [7.204, 3.881, 19.004], [3.991, 6.032, 20.067], [3.359, 9.949, 15.038], [4.678, 5.513, 13.65], [9.353, 2.414, 20.207], [6.466, 4.315, 23.317], [7.898, 10.21, 18.247], [9.063, 9.571, 22.23], [2.695, 7.818, 21.934], [5.376, 4.438, 19.482], [0.965, 1.529, 15.553], [8.733, 8.281, 17.957], [2.868, 4.973, 14.067], [10.226, 4.085, 18.181], [1.36, 7.976, 14.859], [0.907, 10.232, 13.62], [4.61, 8.905, 13.415], [5.267, 2.289, 16.771], [2.141, 4.53, 18.348], [2.23, 3.154, 14.559], [8.904, 4.578, 15.704], [7.358, 6.511, 16.5], [7.636, 3.744, 14.401], [0.074, 6.056, 14.459], [8.589, 10.468, 14.199], [4.2, 0.815, 17.774], [6.336, 6.278, 18.84], [4.61, 3.948, 17.752], [3.967, 7.777, 17.866], [8.786, 2.126, 15.291]]}, "structure_after_r2SCAN": {"cell_angstrom": [10.5, 10.5, 29.0], "elements": "O Si O O O O O O Si Si O O O Si O O O Si O O Si O O O Si Si O Si Si Si Si O O O O O O Si Si O Si O Si O O O O O Si Si O O O Si O O O Si O O Si O Si O O Si Si O O O O O Hf O O O Hf O O O O O O O O O Hf O Hf O O O O O O O Hf O O O O O Hf O Hf O O O Hf O Hf Hf Hf O O O Hf O Hf Hf O O O Hf Hf O Hf O Hf O O Hf O O O Hf O Hf Hf Hf O Hf O O O O O Sr Sc Sc Sr Sc O Sr Sc Sr O O O O O O", "tags": "110000110001111101010001101100011000100010010101110001001001010101101000212111222211222212122122111221111212222212121111211221222122111112122111111111111111111111", "positions_angstrom": [[0.276, 4.305, 12.023], [0.748, 1.193, 9.317], [7.84, 9.416, 5.716], [8.157, 5.403, 7.505], [1.144, 0.239, 5.963], [3.814, 4.537, 5.703], [5.833, 8.775, 10.362], [6.472, 0.894, 9.855], [5.002, 1.686, 6.238], [2.759, 5.348, 6.666], [5.724, 2.92, 5.492], [3.884, 1.446, 11.528], [4.054, 10.344, 9.466], [3.2, 0.131, 10.824], [8.199, 4.473, 12.522], [5.087, 7.044, 12.233], [7.448, 3.324, 9.014], [9.374, 4.985, 11.569], [1.737, 1.59, 8.085], [6.474, 9.257, 13.29], [8.158, 5.497, 5.878], [0.932, 2.723, 5.765], [3.029, 6.828, 6.084], [9.204, 4.939, 9.945], [9.017, 7.82, 11.391], [9.995, 9.21, 8.768], [9.81, 8.462, 10.158], [1.187, 3.083, 11.487], [6.322, 9.556, 6.282], [4.019, 7.942, 6.7], [8.679, 4.283, 8.556], [5.506, 5.988, 9.96], [7.577, 7.157, 11.09], [1.177, 5.092, 6.565], [6.14, 9.698, 7.9], [0.122, 8.522, 5.72], [1.445, 2.209, 12.818], [4.744, 5.787, 8.562], [5.435, 4.437, 5.947], [9.903, 0.354, 8.818], [5.974, 7.25, 10.89], [5.652, 0.36, 5.622], [0.051, 3.935, 6.342], [4.698, 3.91, 12.504], [9.838, 3.474, 7.737], [5.069, 3.197, 9.996], [8.956, 8.503, 7.756], [1.643, 0.311, 10.359], [7.994, 9.173, 13.768], [6.155, 2.352, 9.154], [4.578, 7.365, 8.137], [5.369, 8.294, 5.868], [9.338, 4.465, 5.389], [7.553, 1.169, 15.158], [8.583, 6.984, 5.478], [2.973, 9.179, 6.609], [0.312, 2.433, 10.261], [1.333, 9.26, 6.566], [5.412, 1.902, 7.783], [2.606, 3.608, 10.893], [9.041, 8.372, 6.134], [3.162, 9.484, 11.932], [1.845, 1.586, 6.465], [9.061, 8.983, 12.498], [5.596, 4.886, 7.509], [4.095, 3.052, 11.287], [5.647, 10.052, 9.384], [3.397, 1.702, 6.055], [9.819, 6.538, 11.973], [3.217, 5.222, 8.249], [0.969, 8.95, 8.123], [6.674, 5.241, 5.248], [6.408, 8.525, 23.31], [7.203, 10.635, 16.333], [10.365, 6.786, 23.684], [1.294, 2.572, 18.39], [3.087, 8.642, 15.824], [9.321, 1.662, 17.881], [2.306, 10.283, 23.731], [5.111, 10.274, 23.68], [2.625, 5.027, 21.907], [10.406, 5.038, 21.72], [0.886, 10.288, 19.534], [8.991, 10.494, 20.053], [2.307, 6.777, 23.725], [7.881, 1.528, 21.92], [6.407, 1.526, 23.307], [7.553, 10.279, 23.737], [-0.085, 1.592, 19.574], [10.412, 1.529, 21.724], [9.04, 6.88, 20.108], [10.357, 3.29, 23.674], [2.631, 1.528, 21.916], [1.085, 7.675, 18.802], [5.162, 8.519, 21.722], [7.884, 8.532, 21.926], [2.378, 9.18, 18.894], [6.259, 10.114, 19.365], [5.84, 4.953, 14.97], [5.154, 5.024, 21.714], [2.301, 3.282, 23.726], [8.354, 7.991, 14.781], [5.043, 1.426, 19.512], [6.471, 1.979, 18.282], [9.866, 3.404, 16.498], [10.414, 8.544, 21.731], [4.257, 3.274, 20.084], [7.878, 5.034, 21.914], [3.745, 6.776, 22.197], [7.548, 3.279, 23.726], [8.996, 6.782, 22.21], [1.157, 5.031, 23.304], [2.203, 1.554, 16.932], [5.16, 1.521, 21.719], [3.34, 2.728, 15.689], [5.11, 6.77, 23.676], [5.251, 8.36, 19.516], [6.263, 2.165, 14.948], [9.89, 8.609, 19.481], [8.737, 4.963, 19.563], [5.106, 3.277, 23.673], [2.068, 10.056, 17.121], [3.779, 10.162, 20.048], [1.163, 8.532, 23.314], [1.158, 1.531, 23.308], [0.898, 4.524, 15.866], [3.747, 10.278, 22.202], [7.553, 6.775, 23.735], [8.991, 3.283, 22.2], [4.366, 7.47, 14.746], [10.363, 10.29, 23.695], [3.742, 3.278, 22.196], [6.975, 4.489, 19.026], [3.923, 6.771, 20.053], [3.523, 10.068, 14.636], [4.492, 5.609, 13.648], [9.24, 3.153, 20.181], [6.403, 5.026, 23.302], [7.802, 10.784, 18.201], [9.0, 10.282, 22.214], [2.632, 8.53, 21.919], [5.157, 5.094, 19.44], [0.785, 1.941, 15.573], [8.689, 8.912, 17.995], [2.641, 5.218, 13.939], [9.904, 4.773, 18.059], [1.404, 8.242, 15.012], [1.067, 10.402, 13.642], [4.586, 8.949, 13.26], [5.088, 2.93, 16.649], [1.866, 5.214, 18.136], [1.938, 3.436, 14.476], [8.649, 4.878, 15.61], [7.024, 6.79, 16.379], [7.458, 3.916, 14.319], [-0.06, 6.454, 14.516], [8.379, 10.736, 14.095], [4.014, 1.544, 17.829], [6.276, 6.925, 18.81], [4.395, 4.608, 17.697], [4.005, 8.428, 17.828], [8.636, 2.39, 15.246]]}, "run_times": ["melt and quench of 2 cells with the learned potential PET-MAD, 64 runs (162 atoms): 1,805 to 4,701 s each on 4 vCPUs (AMD EPYC, Intel Xeon).", "r²SCAN relaxation, 128 runs (162 atoms): 118 to 1,779 s each on 16 vCPUs (AMD EPYC, Intel Xeon).", "HSE06 single point, 4 runs (162 atoms): 430 to 992 s each on 16 vCPUs (AMD EPYC, Intel Xeon)."]}